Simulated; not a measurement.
{"formula": "C3H8CaNO7P", "space_group": "P2_1", "property": "Bader charges", "method": {"name": "r²SCAN+rVV10, with Bader's analysis of the density", "program": "our DFT code", "known_error": "In our tests on over 100 crystals, our DFT code's and VASP's mean charges of an element differed by 0.01 e in the median, and by about 0.3 e at most, in perchlorates, where our DFT code's match a calculation with all the electrons."}, "notes": ["Sites are numbered by element in the order of the structure's list, and are given only where an element's atoms differ by 0.05 e or more.", "A Bader charge is not an oxidation state: in a salt it's usually smaller, and in an alloy it also counts how the atoms share the space.", "Our own script averages the atoms' charges, and gives any maximum of the density on a bond between two like atoms of a non-metal or metalloid to those atoms.", "The remaining notes are on the crystal's structure and ground state.", "The gap in r²SCAN+rVV10 is typically 20 to 30% too narrow, by our tests."], "values": {"mean_charges_e": {"Ca": 1.66, "C": 0.85, "P": 3.85, "O": -1.42, "N": -1.16, "H": 0.38}, "charges_of_unlike_sites_e": {"C1": 1.78, "C2": 0.29, "C3": 0.48, "O1": -1.31, "O2": -1.3, "O3": -1.57, "O4": -1.57, "O5": -1.28, "O6": -1.56, "O7": -1.37, "H1": 0.48, "H2": 0.53, "H3": 0.11, "H4": 0.5, "H5": 0.63, "H6": 0.08, "H7": 0.09, "H8": 0.61}, "mean_basin_volumes_Å3": {"Ca": 11.7, "C": 6.1, "P": 2.9, "O": 16.4, "N": 12.6, "H": 3.4}}, "structure": {"cell": {"a": 5.49, "b": 12.517, "c": 5.684, "beta": 104.91}, "sites": [["Ca", "2a", 0.0508, -0.0031, 0.0412], ["C", "2a", 0.1359, 0.2407, 0.8341], ["C", "2a", 0.2191, 0.207, 0.6104], ["C", "2a", 0.4935, 0.7141, 0.3301], ["P", "2a", 0.367, 0.5508, 0.5766], ["O", "2a", 0.0513, 0.3326, 0.8406], ["O", "2a", 0.1659, 0.1728, 0.0028], ["O", "2a", 0.1805, 0.5026, 0.3567], ["O", "2a", 0.2754, 0.5518, 0.8062], ["O", "2a", 0.3617, 0.9298, 0.8511], ["O", "2a", 0.3738, 0.0002, 0.3904], ["O", "2a", 0.3921, 0.6784, 0.5245], ["N", "2a", 0.0943, 0.2749, 0.3998], ["H", "2a", 0.0973, 0.7713, 0.6231], ["H", "2a", 0.1309, 0.2431, 0.2411], ["H", "2a", 0.1591, 0.125, 0.5643], ["H", "2a", 0.1466, 0.3548, 0.4194], ["H", "2a", 0.3622, 0.9512, 0.6845], ["H", "2a", 0.434, 0.7972, 0.2963], ["H", "2a", 0.417, 0.6678, 0.1638], ["H", "2a", 0.5106, 0.9636, 0.9568]], "relaxed_in": "r²SCAN+rVV10", "starting_structure": "a measured one from the Crystallography Open Database"}, "ground_state": {"method": "r²SCAN+rVV10", "program": "our DFT code", "energy_above_hull_meV_per_atom": 98, "magnetic_order": "none"}, "run_times": {"this_property": ["Our DFT code, r²SCAN+rVV10 single point with Bader charges (42 atoms, 96 k-points): 26 s on 16 vCPUs (AMD EPYC)."]}}